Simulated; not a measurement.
{"formula": "MnPdRhSe4", "space_group": "Cm", "property": "altermagnetism and spin splitting", "method": {"name": "r²SCAN", "program": "dft", "known_error": "Its classing of a given order agreed with a second analysis for all 137 antiferromagnets in our tests, so it is as sure as the calculated order and structure."}, "notes": ["The remaining notes are on the crystal's structure and ground state.", "A non-collinear magnetic order, of which none was calculated, may be lower.", "Without a U, r²SCAN can turn an insulating sulfide or selenide with moments into a metal, as r²SCAN did GaV₄S₈ in our tests, though most such metals had no gap in HSE06 either.", "r²SCAN can give a metal moments that are too large, or that the real one lacks, and can choose the wrong order."], "values": {"is_altermagnet": false, "largest_spin_moment_within_a_sphere_μB": 4.09}, "structure": {"cell": {"a": 13.092, "b": 3.756, "c": 6.523, "beta": 119.51}, "sites": [["Mn", "2a", 0, 0, 0], ["Pd", "2a", 0.2541, 0, 0.2731], ["Rh", "2a", 0.7443, 0, 0.7373], ["Se", "2a", 0.13, 0, 0.4772], ["Se", "2a", 0.3634, 0, 0.0305], ["Se", "2a", 0.6291, 0, 0.9611], ["Se", "2a", 0.869, 0, 0.548]], "relaxed_in": "r²SCAN", "starting_structure": "a calculated one from the Open Quantum Materials Database"}, "ground_state": {"method": "r²SCAN", "program": "dft", "energy_above_hull_meV_per_atom": 85, "magnetic_order": "antiferromagnetic"}, "notes_on_the_results": {"notes": ["In the calculated order, spins are parallel out to 6.52 Å, and opposed in all of the Mn–Mn pairs at 6.81 Å and in all at 6.85 Å. The real crystal's pattern can be another.", "It isn't an altermagnet, since a translation takes one spin's atoms to the other's, which makes the two spins' bands the same at every k-point. None of the orders that were searched is one."]}}